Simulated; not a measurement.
{"formula": "Li2MoOF5", "space_group": "Cm", "property": "effective masses", "method": {"name": "r²SCAN+U without spin–orbit coupling or phonons, as the bare bands' conductivity masses, averaged over each edge's carriers at 300 K", "program": "The DFT code and BoltzTraP2 26.3.1"}, "notes": ["A carrier's mass is the harmonic mean over directions.", "The distance to the next band is the least at one k-point, among the states within 0.1 eV of the edge.", "A density-of-states mass is that of one band with both spins which would hold as many carriers.", "The moments are held in their order, which a real crystal may have lost at 300 K. Another order, even of nearly the same energy, can halve or double a heavy mass.", "Values are capped at 50 mₑ. A heavier mass is only rough, and the interpolation's noise can make it far too light.", "These masses can depend strongly on the U, and with the same U two codes differed by a quarter in one of our tests. Real carriers in such a crystal may hop as small polarons, which are left out.", "Coordinates of k are in the reciprocal axes of the conventional cell.", "The remaining notes are on the crystal's structure and ground state.", "The gap in r²SCAN+U may be too narrow, but a U on Mo or W can also open a gap in a crystal that is really a metal.", "r²SCAN+U can choose the wrong magnetic order, or give one to a crystal that really has none.", "A U can give moments to a compound with one d electron that really has none, as it does the metal SrVO₃, and VO₂, whose ions really pair."], "caution": "Some of these results are doubtful; see the notes after them.", "structure": {"cell": {"a": 4.891, "b": 8.585, "c": 4.523, "beta": 90.1}, "sites": [["Li", "4b", 0, 0.1653, 0], ["Mo", "2a", 0.4862, 0, 0.5045], ["O", "2a", 0.2079, 0, 0.7239], ["F", "2a", 0.8247, 0, 0.2364], ["F", "4b", 0.1843, 0.3376, 0.7274], ["F", "4b", 0.3534, 0.1602, 0.2234]], "relaxed_in": "r²SCAN+U (U = 2.7 eV on Mo)", "starting_structure": "a guess, made by putting other elements into another crystal's structure, and relaxing or resizing it with learned potentials"}, "values": {"electron_mass_mₑ": 17, "electron_masses_by_direction_mₑ": {"along a": 7.4, "along b": 28, "along c": "over 50"}, "electron_density_of_states_mass_mₑ": 15, "effective_density_of_conduction_states_at_300_K_per_cm3": 1.5e+21, "conduction_bottom_at": "zone-boundary point k = (0.5, 0.5, 0)", "distance_to_the_next_conduction_band_of_its_spin_eV": 0.01, "distance_to_the_conduction_bottom_of_the_other_spin_eV": 0.62, "hole_mass_mₑ": 15, "hole_masses_by_direction_mₑ": {"at 9° from [101]": 12, "along b": 12, "at 5° from [10−1]": 35}, "hole_density_of_states_mass_mₑ": 9.6, "effective_density_of_valence_states_at_300_K_per_cm3": 7.5e+20, "valence_top_at": "Γ", "distance_to_the_next_valence_band_of_its_spin_eV": 2.11, "distance_to_the_valence_top_of_the_other_spin_eV": 2.27}, "ground_state": {"method": "r²SCAN+U", "program": "dft", "energy_above_hull_meV_per_atom": 0, "magnetic_order": "ferromagnetic", "kind_of_order_is_decided_in_this_method": false}, "notes_on_the_results": {"notes": ["Electrons, whose edge lies at the zone-boundary point k = (0.5, 0.5, 0): 7.36 mₑ along a, 28.1 along b and 120 along c, with a harmonic mean of 16.7. Their density-of-states mass, that of one band with both spins which would hold as many carriers as all their valleys do, is 15.2 mₑ. At the edge's own wavevector, the next band of its spin lies 0.15 eV higher. Among the states within 0.1 eV of the edge, that vertical distance falls to about 0.01 eV. The other spin's edge lies about 0.62 eV higher.", "The remaining notes are on the crystal's structure and ground state.", "The magnetic order is undecided, since the lowest states are too close to rank with confidence.", "The gap depends on the order: in r²SCAN+U and on the same k-points, another state, with opposed spins and no net moment, has a gap that is 0.07 eV wider."], "on_the_method": {"known_error": "We have no test on magnets or on bands as narrow as its electrons' and holes', whose masses depend strongly on the functional and the U, and whose real carriers often hop as small polarons."}}, "run_times": {"this_property": ["r²SCAN+U single point with band energies, 4 runs (9 atoms, 448 k-points, spin-polarised): from 13 s (bands at 320 k-points) to 37 s (bands at 247 k-points) on 16 vCPUs, summing to 88 s.", "BoltzTraP2, band interpolation and Boltzmann transport (9 atoms, 3 bands, 386 irreducible k-points): 5 s on 4 vCPUs (Intel Xeon).", "Together these used 24 vCPU-minutes."]}}